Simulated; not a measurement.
{"formula": "NaNi(CO3)2", "space_group": "R-3", "property": "electric field gradients and quadrupole couplings", "method": {"name": "r²SCAN+U (U = 2.4 eV on Ni)", "program": "our DFT code", "known_error": "In our tests on 74 crystals, none a known magnet or with a U, 83 quadrupole couplings lay typically 10% from the measured ones, but small ones can be far off, and in four salts with nearly degenerate d orbitals Fe's Mössbauer splittings were mostly 1.6 to 3 times too large."}, "notes": ["The gradients are for atoms at rest. Vzz is the tensor's principal value of largest size. A coupling is the size of eQVzz/h, for the isotope's tabulated quadrupole moment Q (Stone, IAEA, INDC(NDS)-0833, 2021).", "The gradient at Ni is less sure than the known error says. In our repeats of gradients over 0.3 × 10²¹ V/m² that passed our other checks, our DFT code's and VASP's sizes differed by over a quarter at 17 of 48 sites of Ni and 12 of 44 of Ir, against 4% of all others.", "The gradients are those of the magnetic state, whose order, uneven filling of the orbitals or slight distortion can give a site a gradient or an asymmetry that the structure's symmetry forbids. Where it makes a site's atoms differ, the largest is given. An NQR line leaves out the hyperfine field of that order, which would split it.", "The remaining notes are on the crystal's structure and ground state.", "r²SCAN+U can choose the wrong magnetic order, or give one to a crystal that really has none."], "caution": "Some of these results are doubtful; see the notes after them.", "structure": {"cell": {"a": 4.698, "c": 16.136}, "sites": [["Na", "3a", 0, 0, 0], ["Ni", "3b", 0, 0, 0.5], ["C", "6c", 0, 0, 0.2379], ["O", "18f", 0.0247, 0.2835, 0.2391]], "relaxed_in": "r²SCAN+U (U = 2.4 eV on Ni)", "starting_structure": "a calculated one from the Alexandria database"}, "values": {"sites": {"Na": {"Vzz_1e21_V_per_m2": -0.88, "asymmetry": 0.0, "Vzz_axis": "along c", "isotope": "23Na", "quadrupole_coupling_size_MHz": 2.21, "highest_NQR_line_MHz": 1.11}, "Ni": {"Vzz_1e21_V_per_m2": 0.02}, "C": {"Vzz_1e21_V_per_m2": 2.97, "asymmetry": 0.0}, "O": {"Vzz_1e21_V_per_m2": 10.5, "asymmetry": 0.47, "isotope": "17O", "quadrupole_coupling_size_MHz": 6.48, "highest_NQR_line_MHz": 1.87}}}, "ground_state": {"method": "r²SCAN+U", "program": "our DFT code", "energy_above_hull_meV_per_atom": 36, "magnetic_order": "ferromagnetic", "kind_of_order_is_decided_in_this_method": false}, "notes_on_the_results": {"notes": ["At Ni, C and O, a coarser mesh of k-points may change the gradient by up to a quarter, or by 0.04 × 10²¹ V/m² where it is small.", "At Ni the asymmetry comes out as 0.00, and 61Ni's coupling and highest NQR line as 0.096 and 0.048 MHz. Only Vzz is given as a value, and it shows only that the gradient is near zero, since in a metal so small a one may be mostly the k-mesh's noise.", "The remaining notes are on the crystal's structure and ground state.", "The magnetic order is undecided, since the lowest states are too close to rank with confidence.", "The electrons with a U may settle in several states, and this is the lowest that a search found in this cell.", "The crystal comes out as a metal with its U, which suits insulators: a U favours moments, and an order of charges or orbitals that would open a gap can be missed."]}, "run_times": {"this_property": ["Our DFT code, r²SCAN+U single point with electric field gradients, 2 runs (10 atoms, spin-polarised): 50 s (1,960 k-points) and 2.1 min (4,500 k-points) on 16 vCPUs (Intel Xeon)."]}}